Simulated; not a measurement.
{"formula": "Rb2MoO4", "space_group": "C2/m", "property": "electronic permittivity and Born charges", "method": {"name": "HSE06 perturbation theory, with the ions held, on the structure from r²SCAN", "program": "dft", "known_error": "In our tests of HSE06 on 19 crystals without moments, the electronic permittivity was typically 2% from the measured one, and at worst 35% too low."}, "notes": ["The indices and the reflectance, at normal incidence, hold well below the gap and above the vibrations, and the polarisability is by Clausius and Mossotti's relation. A single permittivity is a mean over directions, and the single index and the reflectance follow from the mean electronic permittivity. The principal indices are listed lowest first, and the birefringence is their spread.", "Tensors have x along a and y in the plane of a and b, and a Born tensor is that of the atom at its site's listed position, with a row for each direction of the field. An element's sites are numbered in the structure's order.", "The structure's stability wasn't tested in HSE06.", "The remaining notes are on the crystal's structure and ground state.", "In a wide-gap oxide of Ti, V, Nb, Ta, Mo or W, the gap in r²SCAN is typically 0 to 15% below the measured edge of absorption, by our tests."], "values": {"electronic_permittivity": 2.55, "refractive_index": 1.6, "principal_refractive_indices": [1.589, 1.598, 1.605], "birefringence": 0.016, "reflectance_below_the_gap": 0.053, "electronic_polarisability_Å3_per_formula_unit": 11.5, "electronic_permittivity_tensor": [[2.55, 0, 0], [0, 2.57, 0], [0, 0, 2.52]], "born_charges_e": [{"site": "Rb1", "mean": 1.33, "tensor": [[1.29, 0, 0.12], [0, 1.39, 0], [0.19, 0, 1.32]]}, {"site": "Rb2", "mean": 1.27, "tensor": [[1.33, 0, -0.12], [0, 1.18, 0], [-0.18, 0, 1.28]]}, {"site": "Mo", "mean": 3.42, "tensor": [[3.43, 0, 0.06], [0, 3.47, 0], [0.03, 0, 3.35]]}, {"site": "O1", "mean": -1.51, "tensor": [[-2.08, 0, -0.91], [0, -0.82, 0], [-0.96, 0, -1.61]]}, {"site": "O2", "mean": -1.51, "tensor": [[-2.28, 0, 0.83], [0, -0.78, 0], [0.86, 0, -1.46]]}, {"site": "O3", "mean": -1.5, "tensor": [[-0.84, 0.05, 0.01], [0.11, -2.21, -0.9], [0.03, -0.85, -1.44]]}]}, "structure": {"cell": {"a": 12.849, "b": 6.233, "c": 7.853, "beta": 115.66}, "sites": [["Rb", "4i", 0.012, 0, 0.2381], ["Rb", "4i", 0.3441, 0, 0.2547], ["Mo", "4i", 0.3258, 0, 0.7783], ["O", "4i", 0.1754, 0, 0.6282], ["O", "4i", 0.4093, 0, 0.6483], ["O", "8j", 0.1421, 0.2682, 0.078]], "relaxed_in": "r²SCAN", "starting_structure": "a measured one from the Crystallography Open Database"}, "ground_state": {"method": "r²SCAN", "program": "dft", "energy_above_hull_meV_per_atom": 0, "magnetic_order": "none"}, "run_times": {"this_property": ["HSE06 single point (14 atoms, 12 k-points): 10 s on 16 vCPUs (AMD EPYC).", "HSE06 DFPT permittivity and Born charges with their ground state (14 atoms, 12 k-points, further k-points of its own for the field's response): 42 s on 16 vCPUs (AMD EPYC).", "Together these used 14 vCPU-minutes."]}}